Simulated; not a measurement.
{"formula": "Y3Ag5Al6", "space_group": "Immm", "property": "plasma frequency and Fermi velocity", "method": {"name": "r²SCAN", "program": "The DFT code and BoltzTraP2 26.3.1", "known_error": "In our tests on 28 metals, its plasma frequencies missed the measured ones by 13% in the median and were mostly too high, most of all in the magnets Fe and FeSn, at 1.7 and 2.6 times the measured."}, "notes": ["BoltzTraP2 interpolated the bands from 356 irreducible k-points. The sums over the Fermi surface are at 300 K, without spin–orbit coupling. The plasma frequency is Drude's, unscreened. All electrons are taken to have one mean free path λ, which isn't calculated. Correlations that make electrons heavier are left out."], "values": {"plasma_frequency_eV": 3.68, "rms_fermi_velocity_1e5_m_per_s": 4.93, "resistivity_times_mean_free_path_1e-16_ohm_m2": 19.5, "lowest_plasma_frequency_eV": 2.48, "highest_plasma_frequency_eV": 4.65, "resistivity_times_mean_free_path_along_best_axis_1e-16_ohm_m2": 12.5, "resistivity_times_mean_free_path_along_worst_axis_1e-16_ohm_m2": 37.9}, "structure": {"cell": {"a": 4.367, "b": 9.717, "c": 12.836}, "sites": [["Y", "2a", 0, 0, 0], ["Y", "4i", 0, 0, 0.2963], ["Ag", "2d", 0.5, 0, 0.5], ["Ag", "8l", 0, 0.3577, 0.339], ["Al", "4h", 0, 0.1902, 0.5], ["Al", "8l", 0, 0.2808, 0.1347]], "relaxed_in": "r²SCAN", "starting_structure": "a calculated one from the Alexandria database"}, "ground_state": {"method": "r²SCAN", "program": "dft", "energy_above_hull_meV_per_atom": 52, "magnetic_order": "none"}, "notes_on_the_results": {"notes": ["The plasma frequency is 4.65 eV along a, 3.58 along c and 2.48 along b, with a root mean square of 3.68. On their own k-mesh, these sums have 0.41 states per eV and atom at the Fermi level.", "The resistivity times λ is 12.5 × 10⁻¹⁶ Ω m² along a, 21.1 along c and 37.9 along b, with a harmonic mean of 19.5."]}, "run_times": {"this_property": ["r²SCAN single point with band energies, 5 runs (14 atoms, 160 k-points): from 8 s (bands at 54 k-points) to 19 s (bands at 320 k-points) on 16 vCPUs (AMD EPYC), summing to 71 s.", "BoltzTraP2, band interpolation and Boltzmann transport, 3 runs (14 atoms, 8 bands): from 2 s (54 irreducible k-points) to 4 s (356 irreducible k-points) on 4 vCPUs (AMD EPYC), summing to 9 s.", "Together these used 20 vCPU-minutes."]}}